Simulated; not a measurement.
{"formula": "Ni2RhPt8", "space_group": "C2/m", "property": "Bader charges", "method": {"name": "r²SCAN, with Bader's analysis of the density", "program": "our DFT code", "known_error": "In our tests on over 100 crystals, our DFT code's and VASP's mean charges of an element differed by 0.01 e in the median, and by about 0.3 e at most, in perchlorates, where our DFT code's match a calculation with all the electrons."}, "notes": ["Sites are numbered by element in the order of the structure's list, and are given only where an element's atoms differ by 0.05 e or more.", "A Bader charge is not an oxidation state: in a salt it's usually smaller, and in an alloy it also counts how the atoms share the space.", "Our own script averages the atoms' charges, and gives any maximum of the density on a bond between two like atoms of a non-metal or metalloid to those atoms.", "Electrons between the atoms, as in an electride, count as an atom's unless the density has a maximum there.", "The values leave out spin–orbit coupling.", "The remaining notes are on the crystal's structure and ground state.", "The magnetic orders were compared without spin–orbit coupling, which is strong on Rh, and can change which is lowest.", "r²SCAN can give a metal moments that are too large, or that the real one lacks, and can choose the wrong order."], "structure": {"cell": {"a": 13.901, "b": 3.873, "c": 6.154, "beta": 105.91}, "sites": [["Ni", "4i", 0.2739, 0, 0.3647], ["Rh", "2a", 0, 0, 0], ["Pt", "4i", 0.0987, 0, 0.4561], ["Pt", "4i", 0.1823, 0, 0.9161], ["Pt", "4i", 0.3591, 0, 0.8056], ["Pt", "4i", 0.4513, 0, 0.2734]], "relaxed_in": "r²SCAN", "starting_structure": "a calculated one from the Alexandria database"}, "values": {"mean_charges_e": {"Ni": 0.52, "Rh": 0.27, "Pt": -0.17}, "charges_of_unlike_sites_e": {"Pt1": -0.2, "Pt2": -0.15, "Pt3": -0.19, "Pt4": -0.13}, "mean_basin_volumes_Å3": {"Ni": 9.9, "Rh": 13.4, "Pt": 15.8}}, "ground_state": {"method": "r²SCAN", "program": "our DFT code", "energy_above_hull_meV_per_atom": 18, "magnetic_order": "ferromagnetic"}, "run_times": {"this_property": ["Our DFT code, r²SCAN single point with Bader charges, with its SCF unconverged (11 atoms, 600 k-points, spin-polarised): 7.2 min on 16 vCPUs (Intel Xeon).", "Our DFT code, r²SCAN single point with Bader charges (11 atoms, 600 k-points, spin-polarised): 5.4 min on 32 vCPUs (Intel Xeon).", "Together these used 4.8 vCPU-hours."]}}